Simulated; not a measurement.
{"formula": "SrPtTe", "space_group": "P6_3/mmc", "property": "relaxed structure and formation energy", "method": {"name": "r²SCAN+rVV10", "program": "our DFT code"}, "notes": ["A learned potential took the relaxation's first steps, and DFT finished it. No distortion of lower symmetry was looked for, except any that an order of spins or orbitals brings, so the crystal may be unstable against one.", "The values with spin–orbit coupling rest on a further run, with no atom moved. All the others leave it out. In our tests on six compounds, our DFT code and VASP differed by 0.01 eV per atom on average in the coupling's effect on the formation energy.", "The hull is built from a list of measured and predicted phases of these elements, in the same method. Most of those were relaxed by a learned potential and then loosely by DFT, which in a few left the potential's cell as it was.", "In our tests the cohesive energies of 22 transition metals missed by 0.4 eV per atom on average, and a compound carries its elements' errors in proportion.", "The states at the Fermi level are averaged over about 0.1 eV.", "The formation energy is relative to fcc Sr (ferromagnetic in r²SCAN+rVV10, unlike the real metal; the moments lower that metal by about 8 meV per Sr atom), fcc Pt and trigonal Te.", "Our list of phases has no other structure of this formula, so none was compared."], "values": {"formation_energy_eV_per_atom": -1.224, "energy_above_hull_meV_per_atom": 140, "cohesive_energy_eV_per_atom": 4.75, "band_gap_eV": 0.0, "states_at_fermi_level_per_eV_per_atom": 0.04, "unenhanced_sommerfeld_coefficient_mJ_per_K2_per_mol_of_atoms": 0.1, "density_g_per_cm3": 8.71, "volume_Å3_per_atom": 26.07, "magnetic_order": "none", "formation_energy_with_spin_orbit_eV_per_atom": -1.181, "band_gap_with_spin_orbit_eV": 0.0, "states_at_fermi_level_with_spin_orbit_per_eV_per_atom": 0.04, "dimensions_of_bonding": 3, "is_polar": false, "nearest_neighbours_Å": {"Pt–Te": 2.65, "Sr–Pt": 3.41}, "neighbours": {"Sr": "6 Pt at 3.41 Å and 6 Te at 3.41 Å [SrTe₆ octahedron, angles 85 to 95°]", "Pt": "3 Te at 2.65 Å and 6 Sr at 3.41 Å [PtTe₃ trigonal plane]", "Te": "3 Pt at 2.65 Å and 6 Sr at 3.41 Å"}, "lowest_mixture_of_other_formulas": [{"formula": "SrTe", "space_group": "Fm-3m", "share_of_atoms": 0.556, "formation_energy_eV_per_atom": -2.04, "structure_is_from": "the Materials Project"}, {"formula": "SrPt5", "space_group": "P6/mmm", "share_of_atoms": 0.333, "formation_energy_eV_per_atom": -0.568, "structure_is_from": "the Materials Project"}, {"formula": "PtTe", "space_group": "R-3m", "share_of_atoms": 0.111, "formation_energy_eV_per_atom": -0.367, "structure_is_from": "the Materials Project"}], "energy_above_that_mixture_meV_per_atom": 140}, "structure": {"cell": {"a": 4.586, "c": 8.585}, "sites": [["Sr", "2a", 0, 0, 0], ["Pt", "2c", "1/3", "2/3", 0.25], ["Te", "2d", "1/3", "2/3", 0.75]], "relaxed_in": "r²SCAN+rVV10", "before_relaxation": {"source": "a calculated one from the Alexandria database", "space_group": "P6_3/mmc", "cell": {"a": 4.633, "c": 8.722}, "sites": [["Sr", "2a", 0, 0, 0], ["Pt", "2c", "1/3", "2/3", 0.25], ["Te", "2d", "1/3", "2/3", 0.75]]}}, "notes_on_the_results": {"notes": ["Through its 6 Te, Sr shares faces with 2 Sr, edges with 6 Sr and 6 Pt, and corners with 12 Sr (Sr–Te–Sr 134°) and 6 Pt. Through its 3 Te, Pt shares edges with 6 Sr, and corners with 6 Sr and 6 Pt (Pt–Te–Pt 120°).", "No lower state came from starting with parallel spins.", "It has no gap, as the valence and conduction bands overlap, by at least 0.25 eV.", "With spin–orbit coupling it has no gap, as the valence and conduction bands overlap by at least 0.15 eV. Without it there is none, as they overlap by at least 0.25 eV. The two overlaps come from different k-points, so a change in them needn't all be the coupling's."], "on_the_method": {"known_error": "On compounds with a large volume per atom in our tests, it missed measured formation enthalpies by 0.06 eV per atom and volumes by 1.7% on average. Its competing phases and elements may have used any of our builds. Put on one zero, their energies agreed within 0.13 meV per atom in nine of ten, but about one magnetic run in fifty ended in another state."}}, "run_times": {"relaxation_and_ground_state": ["The learned potential PET-MAD, first guess at the structure, which DFT may not use (6 atoms): 10 s on 4 vCPUs (AMD EPYC).", "Our DFT code, r²SCAN+rVV10 single point, 6 runs (6 atoms): from 8 s (256 k-points, light settings) to 19 s (384 k-points) on 4 vCPUs (Intel Xeon), summing to 82 s.", "Our DFT code, r²SCAN+rVV10 relaxation, 2 runs (6 atoms): 10 s (320 k-points, 2 steps) and 11 s (196 k-points, 5 steps) on 4 vCPUs (Intel Xeon).", "Our DFT code, r²SCAN+rVV10 single point with band energies, 3 runs (6 atoms, 405 k-points): from 10 s (bands at 27 k-points) to 24 s (bands at 128 k-points) on 4 vCPUs (Intel Xeon), summing to 48 s.", "Our DFT code, r²SCAN+rVV10 single point with band energies (6 atoms, 405 k-points, bands at 373 k-points): 10 s on 16 vCPUs (Intel Xeon).", "Our DFT code, r²SCAN+rVV10 single point with density of states (6 atoms, 196 k-points, 1,568-point k-mesh for the density of states): 21 s on 4 vCPUs (Intel Xeon).", "Our DFT code, r²SCAN+rVV10+SOC single point with density of states (6 atoms, 196 k-points, 1,568-point k-mesh for the density of states): 35 s on 16 vCPUs (AMD EPYC).", "Our DFT code, r²SCAN+rVV10+SOC single point with band energies (6 atoms, 196 k-points, bands at 11 k-points): 12 s on 16 vCPUs (Intel Xeon).", "Together these used 27 vCPU-minutes."]}}